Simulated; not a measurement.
{"formula": "Ag9Au2Zn", "space_group": "P4/mmm", "property": "electric field gradients and quadrupole couplings", "method": {"name": "r²SCAN", "program": "dft", "known_error": "In our tests on 74 crystals, 83 quadrupole couplings of various elements lay typically 10% from the measured ones, and within 25% four times in five, though small ones can be far off."}, "notes": ["Spin–orbit coupling is left out, which can move the gradients at and beside Au. In our tests it moved some heavy elements' by next to nothing, and Bi's in Bi₂Se₃ by over half."], "caution": "Some of these results are doubtful; see the notes after them.", "structure": {"cell": {"a": 4.101, "c": 12.161}, "sites": [["Ag", "1a", 0, 0, 0], ["Ag", "2e", 0, 0.5, 0.5], ["Ag", "2g", 0, 0, 0.3306], ["Ag", "4i", 0, 0.5, 0.1614], ["Au", "2h", 0.5, 0.5, 0.3312], ["Zn", "1c", 0.5, 0.5, 0]], "relaxed_in": "r²SCAN", "starting_structure": "a calculated one from the Alexandria database"}, "values": {"sites": null}, "ground_state": {"method": "r²SCAN", "program": "dft", "energy_above_hull_meV_per_atom": 22, "magnetic_order": "none"}, "notes_on_the_results": {"notes": ["The gradients are for atoms at rest. Vzz is the tensor's principal value of largest size, in 10²¹ V/m², and η its asymmetry. C_Q is the size of eQVzz/h, for ¹⁹⁷Au, which has spin 3/2 and Q = +547 mb (Stone, IAEA, INDC(NDS)-0833, 2021). A site's number counts its element's sites in the structure's order. None is given as a value, since a gradient at Au didn't settle.", "The gradient at Au didn't settle, since its Vzz of about +0.05 changes by 0.84 on a coarser mesh of k-points.", "Vzz at other sites: Ag1 −2.70, Ag2 +2.10, Ag3 +1.98, Ag4 −0.56, Zn −0.10. Vzz at Zn is unsure, since it changes much with the k-points.", "At another element's site that isn't called unsure, a coarser mesh of k-points may change the gradient by up to a quarter, or by 0.04 × 10²¹ V/m² where it is small."]}, "run_times": {"this_property": ["r²SCAN single point with electric field gradients (12 atoms, 968 k-points, 800 eV cutoff): 31 s on 16 vCPUs (AMD EPYC).", "r²SCAN single point with electric field gradients (12 atoms, 432 k-points, 800 eV cutoff): 53 s on 4 vCPUs (AMD EPYC).", "Together these used 12 vCPU-minutes."]}}